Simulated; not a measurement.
{"material": "amorphous SiO₂/largely crystalline HfO₂ with an oxide layer of Tl, at 3.6×10¹⁴ cations/cm²", "family": "thinner and thicker dipole layers between amorphous silica and largely crystalline hafnia", "design": {"dopant": "Tl", "codopant": null, "share": 50, "cations": 4}, "added_cations_1e14_per_cm2": {"Tl": 3.63}, "method": "Learned potentials made this structure. NEP89 quenched the two films, and PET-MAD relaxed them, and then, with every mass set to 25 u, melted the middle of the stack at 5000 K, held it at 3200 K for 4.5 ps, cooled it to 1400 K in 9 ps and then to 100 K, and relaxed it. r²SCAN at 500 eV (PAW, Γ point, dipole correction) then relaxed it for up to 12 steps, towards 0.12 eV/Å. Atoms tagged 0 stayed where the potentials put them, and those tagged 2 moved as one body. The undoped stacks' and crystalline oxides' values were calculated beforehand in the DFT code, with the same PAW files. A threshold shift is the vacuum step of a blank, which is the same stack with a layer of HfO₂, less this stack's. The blank's layer has as many cations as this one. What HSE06 adds to the blank is taken from a blank with eight. No cell was tested for whether bonds still join the silica to the hafnia.", "check_against_measurements": "At this dose the method failed its check. With La, Al and Y, mean shifts from the blank were 0.165 V off, where predicting no shift gives 0.166, though the three came out in the measured order. From the stack with no layer, which wasn't the check's zero, they were 0.05 V off. The measured values were interpolated or scaled from other doses, and the other elements and quantities are unchecked at this one. No measured shift was compared for Tl.", "limits": "There is no silicon channel, gate metal or fixed charge, and the layer was put at the interface by hand. The potentials have no explicit long-range electrostatics. PET-MAD's energies favour large dipoles more than r²SCAN's do, so it probably exaggerates differences between layers. The slab's free faces can set its gap. The melt's height is fixed by an assumed volume for each oxide, which the added thickness mostly repeats.", "note": "This is one small glass. Its step scatters from glass to glass by 0.6 to 1.2 V, depending on the layer, so only the mean of many is a prediction. A state's shares are as the DFT code divides it among the atoms, and another division would give other shares.", "zero_of_the_shifts": "The blank only adds HfO₂ to HfO₂, which should shift nothing, yet its vacuum step lies 0.21 ± 0.05 V from that of the stack with no layer, for an unknown cause. So the zero of these shifts is unsure by about that much, and those from the blank were mostly more negative than the measured ones.", "threshold_shift_of_all_cells_V": {"mean": -0.675, "standard_error": 0.078, "cells": 127, "mean_from_the_stack_with_no_layer": -0.463}, "r2SCAN": {"vacuum_step_hafnia_less_silica_eV": 0.159, "slab_gap_eV": 3.087, "highest_filled_state_shares": {"Si": 0.0, "O": 0.86, "Hf": 0.04, "Tl": 0.1}, "lowest_empty_state_shares": {"Si": 0.02, "O": 0.32, "Hf": 0.01, "Tl": 0.65}, "threshold_shift_V": -2.375, "largest_force_left_eV_per_angstrom": 0.11, "dopants": {"Tl": {"effective_coordination_number": 3.51, "oxygen_bond_angstrom": 2.694, "share_of_its_oxygens_on_Si": 0.65, "share_of_its_oxygens_on_Hf": 0.41}}, "Si_O_Si_bridges": 44, "oxygens_on_one_Si": 8, "O_O_bonds": 0}, "structure_from_the_learned_potentials": {"cell_angstrom": [10.5, 10.5, 28.0], "elements": "Si O Si Si Si O O Si O O Si O O O O O Si O Si O O O O Si O Si Si O O O O Si O O O Si Si Si O O O Si Si Si Si O Si O O O O O O Si O O Si O O O O O O O O O Si O O Si O O Hf Hf O O O O Hf O Hf O O O O O O O Hf O O O O Hf Hf O O O Hf Hf O O Hf Hf O O O Hf O O O O O O O Hf Hf O Hf O O O O O O O O Hf O Hf O Hf Hf O O Hf O Hf O Hf O Hf Hf O O Tl Tl Tl Tl O", "tags": "000101000001100001110101011000110100001110110110101011000011010011101011212221211122111211212222122122212211221122212211112211121211211221221111111111", "positions_angstrom": [[4.517, 4.554, 6.316], [3.075, 4.313, 7.009], [4.161, 9.939, 6.333], [6.102, 8.778, 12.024], [8.043, 7.101, 6.398], [4.02, 0.763, 10.4], [4.951, 3.144, 5.659], [3.866, 0.668, 8.814], [1.1, 3.578, 8.676], [8.564, 9.489, 8.764], [5.426, 1.963, 6.676], [9.153, 0.662, 10.846], [10.14, 2.466, 12.641], [9.339, 2.092, 8.404], [1.422, 2.11, 6.568], [8.844, 5.83, 5.802], [1.598, 0.598, 7.149], [3.872, 8.968, 14.431], [2.857, 1.312, 11.435], [7.184, 9.395, 10.962], [9.036, 8.365, 6.46], [3.887, 5.349, 11.429], [6.899, 2.22, 7.242], [7.505, 4.958, 13.664], [2.257, 0.732, 8.628], [5.495, 5.734, 11.384], [8.715, 9.616, 10.419], [7.51, 6.721, 7.896], [4.508, 1.939, 8.03], [8.569, 0.456, 6.507], [1.902, 8.806, 12.403], [0.264, 8.854, 12.61], [5.689, 4.797, 7.423], [3.044, 4.114, 13.616], [2.621, 10.382, 6.114], [6.006, 6.187, 8.195], [9.541, 4.578, 6.518], [8.461, 1.982, 7.023], [6.016, 7.176, 11.838], [5.85, 5.752, 9.765], [9.86, 8.698, 11.184], [9.264, 9.726, 7.297], [2.765, 4.311, 12.048], [3.217, 5.492, 14.509], [1.624, 3.633, 7.123], [1.282, 1.11, 11.072], [10.369, 1.057, 11.88], [5.227, 0.574, 5.861], [6.52, 9.073, 13.546], [0.638, 4.596, 6.258], [1.141, 4.593, 11.879], [5.017, 7.252, 7.474], [10.443, 10.425, 13.024], [3.336, 9.392, 12.971], [9.304, 4.631, 8.151], [4.519, 5.859, 5.325], [5.155, 7.275, 5.848], [0.322, 10.137, 7.342], [4.525, 9.171, 11.855], [3.126, 0.564, 12.855], [6.736, 7.377, 5.464], [9.003, 4.811, 12.9], [4.384, 8.617, 5.426], [4.37, 9.854, 7.972], [10.271, 7.94, 13.805], [9.572, 3.721, 10.545], [10.123, 4.001, 12.078], [8.979, 3.137, 6.001], [3.295, 5.003, 16.009], [10.008, 3.449, 9.036], [3.149, 2.889, 11.382], [7.281, 6.426, 14.295], [3.759, 2.938, 21.155], [1.991, 6.883, 18.553], [9.002, 1.528, 20.67], [3.761, 1.566, 22.629], [2.012, 4.056, 20.853], [3.726, 0.135, 18.719], [0.26, 2.942, 21.15], [8.654, 4.978, 17.712], [5.581, 1.126, 18.447], [2.044, 6.494, 14.148], [5.508, 1.528, 20.669], [3.757, 6.826, 22.6], [7.306, 3.891, 14.868], [0.288, 7.955, 19.082], [7.219, 2.722, 18.919], [2.014, 9.313, 20.841], [5.413, 6.775, 18.46], [0.161, 2.771, 19.069], [7.26, 4.387, 22.674], [1.97, 2.992, 17.228], [3.756, 4.384, 22.675], [0.263, 8.196, 21.121], [5.508, 5.534, 22.239], [9.008, 4.053, 20.858], [0.204, 0.297, 18.385], [3.765, 9.622, 22.659], [9.012, 0.272, 22.247], [0.55, 6.963, 15.411], [5.507, 4.054, 20.863], [0.262, 4.386, 22.668], [7.262, 8.193, 21.125], [3.953, 3.957, 17.536], [0.259, 6.826, 22.593], [5.505, 6.781, 20.647], [3.778, 8.081, 18.871], [9.177, 6.805, 18.446], [5.517, 9.311, 20.844], [2.012, 6.786, 20.643], [4.615, 6.149, 14.036], [5.305, 10.433, 16.725], [7.257, 1.568, 22.631], [0.264, 9.624, 22.659], [0.262, 1.567, 22.62], [9.042, 1.31, 18.617], [3.764, 8.194, 21.123], [7.257, 6.826, 22.602], [7.289, 3.69, 16.987], [3.818, 2.641, 19.056], [0.186, 5.046, 15.644], [5.464, 2.581, 16.927], [9.004, 6.783, 20.644], [7.266, 9.623, 22.664], [3.611, 5.553, 18.693], [5.848, 5.053, 17.543], [2.311, 0.276, 16.645], [2.011, 5.534, 22.232], [9.05, 2.486, 16.897], [7.257, 2.94, 21.156], [0.538, 5.534, 18.376], [5.69, 7.593, 14.718], [9.009, 5.534, 22.234], [5.214, 7.722, 16.646], [7.274, 7.535, 18.878], [5.515, 0.272, 22.248], [2.015, 1.53, 20.668], [0.062, 3.934, 17.288], [9.012, 9.311, 20.842], [2.015, 0.272, 22.245], [2.006, 7.748, 16.727], [1.964, 1.289, 18.46], [3.653, 9.393, 17.059], [6.443, 4.704, 12.286], [7.394, 0.176, 18.438], [5.522, 1.249, 14.668], [6.728, 2.622, 10.402], [8.302, 9.613, 16.103], [1.446, 1.758, 14.958], [9.488, 7.579, 16.657]]}, "structure_after_r2SCAN": {"cell_angstrom": [10.5, 10.5, 28.0], "elements": "Si O Si Si Si O O Si O O Si O O O O O Si O Si O O O O Si O Si Si O O O O Si O O O Si Si Si O O O Si Si Si Si O Si O O O O O O Si O O Si O O O O O O O O O Si O O Si O O Hf Hf O O O O Hf O Hf O O O O O O O Hf O O O O Hf Hf O O O Hf Hf O O Hf Hf O O O Hf O O O O O O O Hf Hf O Hf O O O O O O O O Hf O Hf O Hf Hf O O Hf O Hf O Hf O Hf Hf O O Tl Tl Tl Tl O", "tags": "000101000001100001110101011000110100001110110110101011000011010011101011212221211122111211212222122122212211221122212211112211121211211221221111111111", "positions_angstrom": [[4.517, 4.554, 6.316], [3.075, 4.313, 7.009], [4.161, 9.939, 6.333], [6.161, 8.843, 11.963], [8.043, 7.101, 6.398], [4.028, 0.781, 10.393], [4.951, 3.144, 5.659], [3.866, 0.668, 8.814], [1.1, 3.578, 8.676], [8.564, 9.489, 8.764], [5.426, 1.963, 6.676], [9.216, 0.713, 10.82], [10.099, 2.514, 12.647], [9.339, 2.092, 8.404], [1.422, 2.11, 6.568], [8.844, 5.83, 5.802], [1.598, 0.598, 7.149], [3.955, 9.014, 14.369], [2.913, 1.378, 11.444], [7.218, 9.508, 10.917], [9.036, 8.365, 6.46], [3.935, 5.425, 11.423], [6.899, 2.22, 7.242], [7.612, 5.065, 13.584], [2.257, 0.732, 8.628], [5.545, 5.802, 11.367], [8.761, 9.676, 10.396], [7.51, 6.721, 7.896], [4.508, 1.939, 8.03], [8.569, 0.456, 6.507], [1.961, 8.909, 12.316], [0.327, 8.909, 12.538], [5.689, 4.797, 7.423], [3.16, 4.19, 13.617], [2.621, 10.382, 6.114], [6.006, 6.187, 8.195], [9.541, 4.578, 6.518], [8.461, 1.982, 7.023], [6.123, 7.246, 11.766], [5.842, 5.802, 9.751], [9.909, 8.748, 11.127], [9.264, 9.726, 7.297], [2.849, 4.361, 12.051], [3.322, 5.625, 14.423], [1.624, 3.633, 7.123], [1.33, 1.233, 11.103], [10.404, 1.124, 11.881], [5.227, 0.574, 5.861], [6.606, 9.178, 13.469], [0.638, 4.596, 6.258], [1.221, 4.571, 11.869], [5.017, 7.252, 7.474], [10.476, 10.461, 12.99], [3.4, 9.441, 12.92], [9.304, 4.631, 8.151], [4.519, 5.859, 5.325], [5.155, 7.275, 5.848], [0.322, 10.137, 7.342], [4.577, 9.194, 11.798], [3.222, 0.613, 12.843], [6.736, 7.377, 5.464], [9.094, 4.934, 12.818], [4.384, 8.617, 5.426], [4.37, 9.854, 7.972], [10.356, 7.97, 13.712], [9.625, 3.735, 10.545], [10.184, 4.043, 12.059], [8.979, 3.137, 6.001], [3.333, 5.261, 15.962], [10.008, 3.449, 9.036], [3.277, 2.938, 11.401], [7.407, 6.526, 14.224], [3.934, 3.047, 20.964], [2.18, 6.988, 18.372], [9.177, 1.636, 20.478], [3.936, 1.674, 22.438], [2.187, 4.165, 20.661], [3.895, 0.246, 18.515], [0.435, 3.05, 20.959], [8.835, 5.085, 17.543], [5.732, 1.242, 18.256], [2.176, 6.615, 13.947], [5.683, 1.636, 20.478], [3.932, 6.934, 22.409], [7.421, 3.953, 14.734], [0.471, 8.05, 18.886], [7.374, 2.846, 18.733], [2.189, 9.421, 20.65], [5.583, 6.879, 18.313], [0.345, 2.877, 18.866], [7.435, 4.495, 22.482], [2.148, 3.088, 17.023], [3.931, 4.492, 22.484], [0.438, 8.304, 20.93], [5.683, 5.643, 22.047], [9.183, 4.162, 20.667], [0.354, 0.408, 18.181], [3.94, 9.73, 22.468], [9.187, 0.38, 22.055], [0.706, 7.01, 15.285], [5.682, 4.162, 20.672], [0.437, 4.495, 22.476], [7.437, 8.301, 20.934], [4.118, 4.087, 17.368], [0.434, 6.934, 22.402], [5.68, 6.89, 20.456], [3.943, 8.192, 18.683], [9.348, 6.918, 18.276], [5.692, 9.419, 20.652], [2.187, 6.894, 20.451], [4.747, 6.22, 13.949], [5.438, 10.572, 16.478], [7.432, 1.676, 22.439], [0.439, 9.732, 22.468], [0.436, 1.676, 22.429], [9.2, 1.416, 18.432], [3.939, 8.302, 20.931], [7.432, 6.935, 22.41], [7.451, 3.804, 16.849], [3.988, 2.754, 18.857], [0.335, 5.089, 15.412], [5.614, 2.699, 16.734], [9.179, 6.891, 20.452], [7.441, 9.731, 22.473], [3.808, 5.648, 18.568], [6.008, 5.184, 17.336], [2.446, 0.377, 16.463], [2.186, 5.643, 22.04], [9.21, 2.598, 16.714], [7.432, 3.048, 20.965], [0.731, 5.664, 18.1], [5.814, 7.677, 14.63], [9.184, 5.642, 22.042], [5.385, 7.86, 16.524], [7.45, 7.64, 18.695], [5.69, 0.38, 22.056], [2.19, 1.638, 20.476], [0.223, 4.032, 17.091], [9.187, 9.42, 20.65], [2.19, 0.38, 22.054], [2.165, 7.879, 16.549], [2.119, 1.401, 18.279], [3.793, 9.494, 16.861], [6.52, 4.79, 12.253], [7.543, 0.309, 18.22], [5.738, 1.332, 14.53], [6.689, 2.349, 11.173], [8.638, 9.765, 15.841], [1.577, 1.86, 14.828], [9.639, 7.68, 16.474]]}, "run_times": ["melt and quench of 2 cells with the learned potential PET-MAD, 64 runs (150 atoms): 1,851 to 4,333 s each on 4 vCPUs (AMD EPYC, Intel Xeon).", "r²SCAN relaxation, 127 runs (150 atoms): 107 to 1,980 s each on 16 vCPUs (AMD EPYC, Intel Xeon).", "HSE06 single point, 4 runs (150 atoms): 478 to 861 s each on 16 vCPUs (AMD EPYC, Intel Xeon)."]}